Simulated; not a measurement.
{"formula": "La4RhIrAu2", "space_group": "P2/m", "property": "optical response and colour of a metal", "method": {"name": "r²SCAN", "program": "dft", "known_error": "In our tests on 21 metals, its reflectance near 633 nm missed the measured one by 4 percentage points in the median, but by 19 to 28 in copper, TiN and AuAl₂, and in an earlier test by 38 in VN."}, "notes": ["The spectrum is that of independent particles, without local fields or spin–orbit coupling. The free electrons' damping isn't calculated, but taken as 0.1 eV. The transitions between bands are smeared by 0.1 eV, and their lifetimes, which would smooth peaks and dips, are left out.", "A reflectance is a flat surface's at normal incidence, and the colour is that of its mirror reflection in daylight. They and ε are means over polarisations. The film is free-standing and has that mean ε, and the sunlight is AM1.5G. The sphere is far smaller than the wavelength, and a value for a range is a mean over photon energy. The dip is the lowest clear local minimum from 390 to 750 nm, and its place is only rough.", "r²SCAN puts the filled d bands of Au too high, so any transitions from them begin too low, in a true metal by some tenths of an eV. r²SCAN misplaces the f levels of La, so the transitions from or to them are unreliable.", "The lowest plasmon is taken as the first energy at which ε₁ rises through zero with an ε₂ under 2, or under 5 if that zero is sharp. The strongest peak of energy loss can lie far higher. Over 8 eV ε₁ often grazes zero, so the plasmon can be many eV wide, and another zero could have counted. Its energy hasn't been tested against measurement."], "values": {"unscreened_plasma_energy_of_free_electrons_eV": 3.45, "least_unscreened_plasma_energy_over_polarisations_eV": 3.24, "polarisation_of_plasmon_and_onset": "in the direction in which the crystal conducts best", "lowest_plasmon_eV": 11.09, "interband_onset_eV": null, "reflectance_percent": {"450 nm": 42, "550 nm": 50, "633 nm": 62, "650 nm": 63}, "permittivity_at_633_nm": {"ε1": -7.7, "ε2": 19}, "dip_in_reflectance": {"wavelength_nm": 430, "reflectance_percent": 41}, "interband_ε2": {"0.5 eV": 52, "0.75 eV": 18, "1 eV": 17, "1.25 eV": 24, "1.5 eV": 28, "2 eV": 17, "3 eV": 13, "5 eV": 6.8}, "plasmonic_quality_−ε1/ε2_at_633_nm": 0.41, "colour_CIELAB": {"L*": 77, "a*": 7, "b*": 10, "C*": 13}, "sunlight_absorbed_by_an_opaque_piece_percent": 44, "daylight_through_a_10_nm_film_percent": 33, "width_of_hyperbolic_range_eV": 0.0, "absorption_of_a_small_sphere_in_water_um2_per_um3": {"400 to 700 nm": 18, "700 to 1350 nm": 5.2}, "mean_interband_ε2_from_800_to_2500_nm": 24}, "structure": {"cell": {"a": 7.302, "b": 4.227, "c": 7.62, "beta": 108.76}, "sites": [["La", "2m", 0.2614, 0, 0.7814], ["La", "2n", 0.2412, 0.5, 0.219], ["Rh", "1a", 0, 0, 0], ["Ir", "1e", 0.5, 0.5, 0], ["Au", "1f", 0, 0.5, 0.5], ["Au", "1g", 0.5, 0, 0.5]], "relaxed_in": "r²SCAN", "starting_structure": "a calculated one from the Alexandria database"}, "ground_state": {"method": "r²SCAN", "program": "dft", "energy_above_hull_meV_per_atom": 38, "magnetic_order": "none"}, "notes_on_the_results": {"notes": ["The free electrons' plasma energy is 3.45 eV (3.8 perpendicular to the ab plane, 3.3 along b and 3.2 along a). The plasmon is given for light polarised in the direction in which the crystal conducts best. That polarisation's ε₁ first rises through zero at 0.86 eV, but with an ε₂ of 17 that is too damped to count as a plasmon. The lowest zero that is sharp, or has little loss, is the plasmon at 11.09 eV.", "Up to 8 eV, the mean ε₂ of the transitions between bands has local peaks of 28 at 1.6 eV and 16 at 3.2 eV. For light polarised in the direction in which the crystal conducts best, the ε₂ of the transitions between bands is already over 1 at 0.3 eV, the lowest energy that is looked at, so no onset is given. A clear window, in which it stays under 1 just above the plasmon, is looked for only where the plasmon lies under 5 eV.", "At 633 nm, depending on the polarisation, the reflectance runs from 60 to 63%, a contrast of 3 points.", "Between 0.5 and 5 eV, a small sphere of it in water absorbs with its most prominent peak at 2.32 eV, where its cross-section for each volume is 22 μm² per μm³ and ε is −2.4 + 11i for the polarisation that absorbs most. By 5 eV that cross-section has risen further, to 76. The sphere's plasmon needs ε₁ near −3.5 and a small ε₂.", "From 3.22 eV to 3.43 eV, ε₁ is negative for one polarisation and positive for another, and that is the widest of several such stretches. But to count as hyperbolic it has to be larger in size than ε₂ in both, and no such range is 0.05 eV wide. Within that stretch it comes nearest at 3.29 eV, where ε is −2.6 + 17i along b and 2.2 + 15i perpendicular to the ab plane."]}, "run_times": {"this_property": ["r²SCAN single point with independent-particle optics (8 atoms, 250 k-points, 179 bands, k·p interpolation between the k-points): 3.3 min on 4 vCPUs (AMD EPYC)."]}}